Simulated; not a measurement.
{"material": "amorphous Ti₉₀Ta₁₀ oxide", "family": "amorphous high-κ oxides", "design": {"base": "Ti", "second": "Ta", "second_percent": 10, "third": null, "third_percent": 0, "fourth": null, "fourth_percent": 0, "nitrogen": 0}, "nominal_atomic_percent": {"O": 67.21, "Ta": 3.28, "Ti": 29.51}, "method": "One cell of this glass, which learned potentials quenched from the melt and DFT then relaxed. One cell's values scatter about the glass's. Springs kept the hot anions from pairing. So fast a quench leaves more disorder than a real glass has, and the composition may really crystallise or unmix. VASP then calculated the cells in r²SCAN+rVV10 at one k-point, without spin. A cell counts as relaxed if no force is over 0.15 eV/Å. A learned potential proposes how the ions follow a strain or a field, and directions in which it slides are pinned. That can leave one cell's modulus a fifth too high. The moduli are Voigt's averages, an upper bound. Neighbours are counted within 1.32 times the cation's usual distance to its three nearest anions, and their means are over the cations. The mean bond length averages each kind of bond's median. The formation energy is from the elements' crystals and molecules, whose runs had their own cutoff and k-meshes, with no correction. The electrons' responses are plain r²SCAN's. The spectrum is of independent electrons on a finer mesh, with the empty bands raised by HSE06's shift. Tauc's line is fitted where α is 30,000 to 200,000 per cm, and no gap is given where it ends well below the cells' lowest transitions. The index is at 633 nm, from ε∞ in a finite field, with that spectrum's dispersion.", "check_against_measurements": {"summary": "Against measurements on dense films and bulk glasses of oxides and oxynitrides, this method's mean error, and its root-mean-square error in a change, were: density 1% low and 5% (45 cases); Young's modulus 18% low and 21% (29 cases); index 1% high and 3% (34 cases); dielectric constant κ 3% low and 37% (76 cases); Tauc gap 13% low and 23% (31 cases, and 1 with no value). Over amorphous materials of all sorts, they were 1% high and 2% for 50 bond lengths, and 1% high and 13% for 53 coordination numbers. No formation energy or thermal conductivity was compared.", "properties": {"density": {"bar": "met", "least_change_taken_as_resolved": "12%"}, "Young's modulus": {"bar": "missed, with an error in a change of 21% (23% among films), against a bar of 11% and 64% for predicting no change", "least_change_taken_as_resolved": "26%"}, "refractive index": {"bar": "missed, with an error in a change of 4.1% among films, against a bar of 3.5% and 19% for predicting no change", "least_change_taken_as_resolved": "7%"}, "dielectric constant κ": {"bar": "missed, with an error in a change of 37% (45% among films), against a bar of 15% and 90% for predicting no change", "least_change_taken_as_resolved": "57%"}, "Tauc gap": {"bar": "missed, with an error in a change of 23%, against a bar of 9% and 39% for predicting no change", "least_change_taken_as_resolved": "26%"}, "mean bond length": {"bar": "missed, with an error in a change of 2.7% among films, against a bar of 2% and 22% for predicting no change", "least_change_taken_as_resolved": "4%"}, "mean coordination number": {"bar": "missed, with an error in a change of 13% (15% among films), against a bar of 10% and 69% for predicting no change", "least_change_taken_as_resolved": "17%"}}}, "atoms_in_the_cell": {"O": 68, "Ta": 4, "Ti": 29}, "density_g_per_cm3": 4.444, "youngs_modulus_gpa": 112.327, "mean_coordination": 5.515, "mean_bond_length_angstrom": 1.933, "formation_energy_ev_per_atom": -3.25, "static_dielectric_constant": 31.082, "refractive_index": 2.366, "tauc_gap_ev": 4.107, "bulk_modulus_gpa": 91.725, "shear_modulus_gpa": 43.339, "electronic_dielectric_constant": 5.264, "hse06_gap_between_levels_at_gamma_ev": 3.987, "failures": [], "structure_from_the_learned_potential": {"cubic_cell_side_angstrom": 10.598, "positions_angstrom": {"O": [[1.598, 9.582, 0.475], [0.305, 8.483, 2.305], [1.081, 0.49, 2.457], [0.988, 0.243, 6.645], [1.958, 4.108, 3.949], [10.015, 2.413, 5.846], [4.036, 4.658, 9.222], [9.949, 3.192, 3.26], [9.102, 5.221, 5.104], [5.565, 0.346, 8.229], [7.216, 3.485, 6.15], [7.765, 2.123, 8.417], [7.704, 3.158, 1.52], [2.188, 6.675, 8.515], [7.149, 4.309, 3.77], [3.024, 6.378, 5.936], [6.575, 6.291, 5.319], [8.753, 5.531, 2.18], [0.007, 0.701, 10.332], [5.124, 6.975, 7.985], [5.502, 2.461, 10.271], [1.678, 7.226, 0.136], [6.088, 8.907, 6.161], [3.52, 10.369, 3.74], [6.591, 9.893, 3.633], [8.765, 7.731, 4.1], [4.024, 8.625, 9.649], [4.554, 7.956, 4.166], [0.283, 5.523, 0.981], [1.712, 1.676, 4.784], [3.084, 8.082, 2.132], [7.481, 0.64, 10.549], [2.39, 10.424, 8.757], [5.328, 6.353, 0.297], [4.969, 3.781, 1.638], [8.738, 10.462, 2.19], [6.223, 8.928, 0.813], [9.065, 10.222, 8.263], [0.741, 3.049, 1.344], [0.52, 2.023, 8.298], [3.914, 0.074, 0.988], [8.644, 7.854, 6.924], [7.762, 1.867, 3.937], [0.879, 6.514, 3.682], [6.998, 4.318, 9.649], [4.663, 4.455, 6.668], [4.551, 5.449, 3.944], [9.817, 10.024, 4.558], [9.397, 3.222, 10.398], [1.233, 4.237, 9.446], [3.107, 2.016, 7.186], [7.158, 8.267, 8.876], [9.836, 6.58, 8.872], [1.561, 8.839, 4.833], [0.341, 6.723, 6.169], [7.606, 0.441, 6.096], [6.344, 6.894, 2.602], [5.856, 1.229, 2.034], [9.358, 8.828, 0.07], [2.684, 2.136, 10.338], [4.984, 3.055, 4.17], [0.488, 8.823, 8.646], [3.013, 2.356, 2.384], [9.503, 4.323, 7.614], [3.044, 5.617, 2.024], [7.489, 5.761, 7.537], [3.751, 10.115, 6.215], [1.52, 4.256, 6.541]], "Ta": [[3.713, 5.834, 7.692], [1.303, 2.414, 6.592], [8.789, 3.338, 4.864], [7.772, 6.244, 3.607]], "Ti": [[7.374, 0.44, 7.85], [3.558, 4.071, 3.111], [2.697, 9.909, 2.017], [10.309, 10.03, 1.087], [1.225, 2.259, 2.989], [5.067, 9.496, 4.716], [1.554, 5.672, 5.271], [5.726, 4.532, 5.262], [6.98, 10.386, 1.522], [8.166, 0.053, 4.343], [4.511, 6.864, 2.683], [7.794, 4.018, 7.897], [5.636, 7.919, 10.004], [3.81, 0.475, 7.81], [0.784, 5.91, 9.711], [1.471, 6.688, 1.921], [6.797, 7.47, 6.95], [9.593, 4.012, 1.495], [9.43, 6.104, 6.951], [10.532, 8.325, 4.073], [0.893, 2.551, 10.144], [9.115, 8.391, 8.928], [0.35, 0.051, 8.36], [4.124, 1.889, 0.817], [2.206, 10.413, 5.16], [6.338, 2.791, 2.839], [2.206, 8.643, 9.585], [5.335, 4.507, 10.42], [7.549, 2.449, 10.379]]}}, "structure_relaxed_by_dft": {"cubic_cell_side_angstrom": 10.613, "positions_angstrom": {"O": [[1.601, 9.605, 0.458], [0.322, 8.514, 2.294], [1.077, 0.496, 2.443], [0.97, 0.246, 6.645], [1.972, 4.123, 3.972], [10.064, 2.47, 5.869], [4.024, 4.659, 9.247], [9.977, 3.191, 3.274], [9.122, 5.234, 5.115], [5.586, 0.296, 8.221], [7.225, 3.496, 6.151], [7.75, 2.134, 8.437], [7.73, 3.179, 1.534], [2.195, 6.718, 8.552], [7.175, 4.324, 3.777], [3.042, 6.426, 5.941], [6.599, 6.304, 5.313], [8.816, 5.532, 2.218], [10.603, 0.709, 10.337], [5.1, 6.967, 8.006], [5.507, 2.487, 10.289], [1.63, 7.256, 0.142], [6.083, 8.888, 6.151], [3.487, 10.353, 3.74], [6.592, 9.936, 3.632], [8.785, 7.781, 4.122], [4.021, 8.653, 9.664], [4.61, 7.977, 4.057], [0.3, 5.521, 0.984], [1.717, 1.666, 4.78], [3.08, 8.078, 2.102], [7.496, 0.665, 10.601], [2.371, 10.402, 8.743], [5.243, 6.379, 0.383], [4.99, 3.786, 1.646], [8.744, 10.47, 2.199], [6.198, 8.947, 0.816], [9.047, 10.235, 8.29], [0.739, 3.044, 1.338], [0.57, 2.016, 8.303], [3.934, 0.073, 0.997], [8.646, 7.852, 6.953], [7.777, 1.877, 3.94], [0.886, 6.545, 3.703], [6.998, 4.35, 9.681], [4.685, 4.489, 6.671], [4.594, 5.474, 3.885], [9.87, 10.082, 4.535], [9.402, 3.227, 10.408], [1.219, 4.248, 9.453], [3.135, 1.95, 7.173], [7.148, 8.228, 8.918], [9.812, 6.587, 8.924], [1.536, 8.811, 4.885], [0.375, 6.644, 6.273], [7.642, 0.444, 6.085], [6.412, 6.909, 2.591], [5.869, 1.248, 2.04], [9.333, 8.855, 0.089], [2.685, 2.136, 10.358], [4.994, 3.086, 4.165], [0.45, 8.838, 8.667], [3.018, 2.378, 2.378], [9.5, 4.333, 7.649], [3.031, 5.609, 2.006], [7.463, 5.753, 7.538], [3.731, 10.061, 6.219], [1.663, 4.261, 6.595]], "Ta": [[3.69, 5.819, 7.702], [1.337, 2.424, 6.583], [8.795, 3.349, 4.878], [7.808, 6.268, 3.628]], "Ti": [[7.384, 0.456, 7.839], [3.557, 4.088, 3.103], [2.689, 9.91, 1.988], [10.328, 10.055, 1.071], [1.217, 2.257, 2.985], [5.066, 9.491, 4.694], [1.583, 5.686, 5.284], [5.739, 4.567, 5.251], [6.987, 10.403, 1.539], [8.194, 0.054, 4.333], [4.556, 6.85, 2.573], [7.786, 4.025, 7.915], [5.616, 7.922, 10.048], [3.818, 0.406, 7.807], [0.76, 5.922, 9.744], [1.479, 6.707, 1.931], [6.785, 7.481, 6.992], [9.615, 4.014, 1.514], [9.43, 6.109, 6.979], [10.544, 8.369, 4.051], [0.906, 2.563, 10.14], [9.105, 8.396, 8.971], [0.329, 0.054, 8.355], [4.132, 1.885, 0.82], [2.191, 10.397, 5.168], [6.351, 2.808, 2.851], [2.193, 8.627, 9.569], [5.33, 4.501, 10.439], [7.584, 2.47, 10.412]]}}, "run_times": ["melt and quench on the learned potential PET-MAD-S 1.6, 5 runs (97 to 101 atoms): 3,330 to 7,803 s each on 4 vCPUs (AMD EPYC, Intel Xeon).", "r²SCAN+rVV10 relaxation in VASP, 6 runs (97 to 101 atoms): 473 to 4,375 s each on 16 vCPUs (AMD EPYC, Intel Xeon).", "r²SCAN response to a field in VASP, 4 runs (97 to 101 atoms): 1,013 to 1,618 s each on 16 vCPUs (AMD EPYC, Intel Xeon).", "r²SCAN+rVV10 force constants in VASP, 4 runs (97 to 101 atoms): 468 to 3,274 s each on 16 vCPUs (AMD EPYC, Intel Xeon).", "r²SCAN+rVV10 elastic constants in VASP, 6 runs (97 to 101 atoms): 1,169 to 4,273 s each on 16 vCPUs (AMD EPYC, Intel Xeon).", "HSE06 levels in VASP, 4 runs (97 to 101 atoms): 150 to 363 s each on 16 vCPUs (AMD EPYC, Intel Xeon).", "r²SCAN optical spectrum in VASP, 4 runs (97 to 101 atoms): 526 to 618 s each on 16 vCPUs (AMD EPYC, Intel Xeon).", "melt and quench on the learned potential PET-MAD-S 1.6 (with VASP's single points, to correct its pressure) (97 atoms): 6,139 s on 4 vCPUs (AMD EPYC)."]}